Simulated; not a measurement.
{"formula": "V5Si2P", "space_group": "I4/mcm", "property": "optical response and colour of a metal", "method": {"name": "r²SCAN", "program": "dft", "known_error": "In our tests on 21 metals, its reflectance near 633 nm missed the measured one by 4 percentage points in the median, but by 19 to 28 in copper, TiN and AuAl₂, and in an earlier test by 38 in VN."}, "notes": ["The spectrum is that of independent particles, without local fields or spin–orbit coupling. The free electrons' damping isn't calculated, but taken as 0.1 eV. The transitions between bands are smeared by 0.1 eV, and their lifetimes, which would smooth peaks and dips, are left out.", "A reflectance is a flat surface's at normal incidence, and the colour is that of its mirror reflection in daylight. They and ε are means over polarisations. The film is free-standing and has that mean ε, and the sunlight is AM1.5G. The sphere is far smaller than the wavelength, and a value for a range is a mean over photon energy.", "The lowest plasmon is taken as the first energy at which ε₁ rises through zero with an ε₂ under 2, or under 5 if that zero is sharp. The strongest peak of energy loss can lie far higher. Over 8 eV ε₁ often grazes zero, so the plasmon can be many eV wide, and another zero could have counted. Its energy hasn't been tested against measurement."], "values": {"unscreened_plasma_energy_of_free_electrons_eV": 3.9, "polarisation_of_plasmon_and_onset": "none, as they are those of the mean ε", "lowest_plasmon_eV": 21.06, "interband_onset_eV": null, "reflectance_percent": {"450 nm": 50, "550 nm": 54, "633 nm": 54, "650 nm": 54}, "permittivity_at_633_nm": {"ε1": 1.1, "ε2": 21}, "interband_ε2": {"0.5 eV": 101, "0.75 eV": 44, "1 eV": 32, "1.25 eV": 25, "1.5 eV": 23, "2 eV": 21, "3 eV": 13, "5 eV": 8.2}, "colour_CIELAB": {"L*": 78, "a*": -2, "b*": 3, "C*": 4}, "sunlight_absorbed_by_an_opaque_piece_percent": 41, "daylight_through_a_10_nm_film_percent": 22, "width_of_hyperbolic_range_eV": 0.0, "absorption_of_a_small_sphere_in_water_um2_per_um3": {"400 to 700 nm": 15, "700 to 1350 nm": 5.6}, "mean_interband_ε2_from_800_to_2500_nm": 39}, "structure": {"cell": {"a": 6.105, "c": 10.947}, "sites": [["V", "4c", 0, 0, 0], ["V", "16l", 0.166, 0.666, 0.1529], ["Si", "8h", 0.3668, 0.8668, 0], ["P", "4a", 0, 0, 0.25]], "relaxed_in": "r²SCAN", "starting_structure": "a calculated one from the Alexandria database"}, "ground_state": {"method": "r²SCAN", "program": "dft", "energy_above_hull_meV_per_atom": 62, "magnetic_order": "none"}, "notes_on_the_results": {"notes": ["The mean ε₁ first rises through zero at 1.63 eV, but with an ε₂ of 23 that is too damped to count as a plasmon. The lowest zero that is sharp, or has little loss, is the plasmon at 21.06 eV.", "The mean ε₂ of the transitions between bands is already over 1 at 0.3 eV, the lowest energy that is looked at, so no onset is given. A clear window, in which it stays under 1 just above the plasmon, is looked for only where the plasmon lies under 5 eV.", "The absorption of a small sphere of it in water has no strong, clear peak between 0.5 and 5 eV, but rises to 52 μm² per μm³ by 5 eV. The sphere's plasmon needs ε₁ near −3.5 and a small ε₂.", "From 4.47 eV to 4.95 eV, ε₁ is negative for one polarisation and positive for another, and that is the widest of several such stretches. But to count as hyperbolic it has to be larger in size than ε₂ in both, and no such range is 0.05 eV wide. Within that stretch it comes nearest at 4.71 eV, where ε is −0.59 + 9.0i across c and 0.58 + 8.8i along c."]}, "run_times": {"this_property": ["r²SCAN single point with independent-particle optics (16 atoms, 288 k-points, 144-point k-mesh for the optics, 197 bands, k·p interpolation between the k-points): 2.6 min on 4 vCPUs (Intel Xeon)."]}}